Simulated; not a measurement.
{"material": "amorphous SiO₂/largely crystalline HfO₂ with an oxide layer of 75% Tc and 25% Ge", "family": "dipole layers between amorphous silica and largely crystalline hafnia", "design": {"dopant": "Ge", "codopant": "Tc", "share": 75}, "added_cations_1e14_per_cm2": {"Ge": 1.81, "Tc": 5.44}, "method": "Learned potentials made this structure. NEP89 quenched the two films, and PET-MAD relaxed them, and then, with every mass set to 25 u, melted the middle of the stack at 5000 K, held it at 3200 K for 4.5 ps, cooled it to 1400 K in 9 ps and then to 100 K, and relaxed it. r²SCAN at 500 eV (PAW, Γ point, dipole correction) then relaxed it for up to 12 steps, towards 0.12 eV/Å. Atoms tagged 0 stayed where the potentials put them, and those tagged 2 moved as one body. The undoped stacks' and crystalline oxides' values were calculated beforehand in the DFT code, with the same PAW files. A threshold shift is the vacuum step of a blank, which is the same stack with a layer of HfO₂, less this stack's. In trials with Tc alone, no chain of bonds joined the silica to the hafnia in 8 of 11 cells. The shift of such a cell is that of two separate faces with the oxide between them, and not of a bonded gate stack.", "check_against_measurements": "This method missed its check: for six elements, differences between mean shifts were 0.32 V off, where 0.25 was allowed and predicting no change gives 0.44. That supports a large change's direction, and not its size. The other quantities are unchecked. No measured shift was compared for Ge. No measured shift was compared for Tc.", "limits": "There is no silicon channel, gate metal or fixed charge, and the layer was put at the interface by hand. The potentials have no explicit long-range electrostatics. PET-MAD's energies favour large dipoles more than r²SCAN's do, so it probably exaggerates differences between layers. The slab's free faces can set its gap. The melt's height is fixed by an assumed volume for each oxide, which the added thickness mostly repeats.", "note": "This is one small glass. Its step scatters from glass to glass by 0.6 to 1.2 V, depending on the layer, so only the mean of many is a prediction. A state's shares are as the DFT code divides it among the atoms, and another division would give other shares.", "zero_of_the_shifts": "The blank only adds HfO₂ to HfO₂, which should shift nothing, yet its vacuum step lies 0.26 ± 0.05 V from that of the stack with no layer, for an unknown cause. So the zero of these shifts is unsure by about that much, and those from the blank were mostly more negative than the measured ones.", "r2SCAN": {"vacuum_step_hafnia_less_silica_eV": -0.656, "slab_gap_eV": 1.818, "highest_filled_state_shares": {"O": 0.95, "Si": 0.0, "Hf": 0.05, "Tc": 0.0, "Ge": 0.0}, "lowest_empty_state_shares": {"O": 0.5, "Si": 0.0, "Hf": 0.01, "Tc": 0.48, "Ge": 0.01}, "threshold_shift_V": -0.398, "largest_force_left_eV_per_angstrom": 1.07, "dopants": {"Ge": {"effective_coordination_number": 4.33, "oxygen_bond_angstrom": 1.781, "share_of_its_oxygens_on_Si": 0.22, "share_of_its_oxygens_on_Hf": 0.44}, "Tc": {"effective_coordination_number": 3.91, "oxygen_bond_angstrom": 1.719, "share_of_its_oxygens_on_Si": 0.0, "share_of_its_oxygens_on_Hf": 0.36}}, "Si_O_Si_bridges": 47, "oxygens_on_one_Si": 2, "O_O_bonds": 0}, "structure_from_the_learned_potentials": {"cell_angstrom": [10.5, 10.5, 32.0], "elements": "O Si O O O Si Si Si Si O O Si O O Si O O Si O O O Si O O O O O Si Si Si O O O O O Si O Si O Si O O O Si Si O O O Si Si O O Si O Si O O O O O O Si O O Si O O O O O O Si Hf O O Hf O Hf O Hf O O Hf O Hf O O O O O Hf Hf Hf O O Hf O O O Hf O Hf O Hf O O O O Hf Hf Hf Hf O Hf O O O Hf O O O O O Hf O Hf O O O O Hf O O O O Hf O O O O O Hf O O O O Tc O O O Tc O O O Tc O Tc O O Ge Ge Tc O O O O O O Tc O O O O O O O O", "tags": "000101101000011110101101111000110100010111000001100111101000011001010111222211211122221111112221221122221111221112222112212122111112211121222211111111111111111111111111111111111", "positions_angstrom": [[9.705, 2.914, 5.456], [5.353, 4.503, 6.867], [2.316, 9.972, 5.981], [6.328, 3.552, 10.653], [0.91, 6.389, 7.797], [9.306, 5.817, 11.991], [5.225, 0.14, 11.871], [0.956, 6.766, 6.198], [1.395, 6.998, 11.813], [6.154, 0.969, 8.063], [7.594, 1.298, 5.895], [10.492, 2.656, 8.607], [0.578, 3.699, 7.511], [7.689, 8.403, 10.791], [4.939, 2.779, 10.953], [1.437, 7.204, 10.198], [2.304, 10.051, 10.353], [9.18, 1.547, 6.233], [5.329, 10.17, 10.306], [6.654, 5.392, 6.488], [1.544, 3.05, 11.512], [2.392, 9.759, 11.968], [1.204, 1.643, 8.985], [1.179, 0.093, 12.64], [7.48, 8.113, 13.578], [5.224, 1.73, 12.12], [10.014, 4.415, 12.249], [7.882, 5.614, 7.493], [3.874, 9.891, 6.518], [2.011, 6.292, 8.983], [10.379, 6.964, 12.418], [6.345, 6.247, 10.123], [5.508, 2.968, 6.35], [2.128, 5.603, 12.151], [10.183, 0.298, 5.884], [0.75, 9.684, 6.447], [4.953, 0.424, 5.815], [7.735, 7.078, 9.838], [9.308, 1.839, 7.832], [2.448, 4.349, 11.183], [10.271, 10.448, 10.385], [3.97, 3.955, 11.428], [0.666, 5.363, 5.375], [6.073, 1.426, 6.497], [3.725, 6.947, 6.68], [9.153, 5.271, 6.649], [5.13, 4.514, 8.488], [2.219, 4.82, 9.637], [10.421, 3.088, 11.486], [10.303, 4.247, 6.19], [4.221, 5.457, 6.223], [9.908, 3.265, 9.963], [1.069, 0.068, 9.406], [9.139, 9.769, 12.607], [6.328, 4.716, 9.56], [3.804, 10.355, 8.082], [9.771, 1.806, 12.198], [2.442, 7.147, 5.744], [4.506, 8.368, 6.443], [0.769, 9.697, 8.08], [0.193, 8.203, 5.981], [7.734, 9.065, 12.3], [6.573, 10.134, 12.524], [7.91, 7.113, 8.144], [4.909, 0.551, 9.032], [2.192, 8.227, 12.429], [7.689, 4.542, 8.715], [4.355, 1.959, 9.674], [3.37, 6.848, 8.276], [3.861, 10.096, 12.519], [8.948, 6.177, 10.453], [10.209, 0.268, 11.979], [0.922, 6.525, 26.187], [0.914, 2.523, 24.619], [0.922, 5.048, 24.803], [4.42, 1.271, 26.199], [0.21, 8.579, 20.739], [0.825, 7.52, 22.416], [2.672, 5.375, 26.619], [0.894, 2.322, 22.533], [3.069, 3.412, 19.758], [4.376, 6.074, 16.522], [6.17, 3.935, 25.093], [6.172, 0.123, 26.625], [0.919, 1.268, 26.199], [7.918, 10.302, 24.805], [7.796, 0.71, 21.121], [2.71, 3.264, 22.87], [2.276, 6.082, 22.696], [0.774, 3.687, 21.061], [9.449, 7.46, 19.587], [4.572, 2.517, 22.462], [7.921, 6.524, 26.189], [4.417, 7.772, 24.611], [0.92, 10.303, 24.797], [9.579, 4.807, 21.41], [2.669, 2.565, 26.573], [7.916, 2.525, 24.613], [2.494, 8.886, 22.858], [9.638, 10.261, 21.304], [6.173, 7.814, 26.567], [7.92, 1.273, 26.197], [4.421, 10.3, 24.81], [2.67, 3.933, 25.097], [9.656, 3.638, 23.041], [1.373, 0.528, 21.676], [3.279, 4.322, 14.589], [6.108, 1.22, 22.902], [6.17, 9.186, 25.095], [9.669, 9.189, 25.083], [4.131, 7.133, 22.374], [6.004, 10.261, 21.467], [9.646, 1.221, 22.704], [4.421, 6.519, 26.194], [2.664, 7.817, 26.564], [9.663, 2.569, 26.575], [7.916, 7.774, 24.604], [2.293, 5.148, 20.708], [9.342, 5.865, 18.038], [9.671, 5.38, 26.617], [4.42, 5.048, 24.804], [6.16, 6.511, 22.334], [9.671, 7.82, 26.554], [6.274, 4.846, 20.97], [4.417, 2.521, 24.614], [2.669, 9.186, 25.089], [0.227, 3.074, 18.292], [0.685, 7.944, 18.248], [9.61, 6.364, 22.754], [5.399, 3.0, 20.747], [7.89, 7.562, 22.49], [9.672, 0.125, 26.615], [6.171, 5.373, 26.617], [2.518, 9.512, 19.682], [10.053, 0.548, 19.464], [7.857, 2.241, 22.51], [2.666, 0.123, 26.618], [6.518, 9.064, 22.962], [7.92, 5.052, 24.802], [0.923, 7.774, 24.6], [6.167, 2.566, 26.568], [9.668, 3.937, 25.098], [6.206, 3.82, 22.947], [2.568, 7.32, 20.749], [8.331, 8.429, 18.086], [8.006, 3.609, 20.997], [9.31, 5.73, 16.302], [7.684, 6.263, 15.656], [5.063, 1.75, 18.458], [3.388, 8.216, 17.642], [10.129, 1.522, 17.948], [3.772, 3.671, 17.213], [0.002, 6.694, 15.643], [4.276, 5.403, 21.222], [4.664, 4.982, 15.274], [6.114, 9.963, 19.288], [4.496, 3.303, 18.701], [2.532, 6.03, 18.809], [5.915, 7.249, 18.916], [7.074, 6.52, 14.002], [2.843, 9.938, 21.382], [6.567, 8.651, 18.241], [4.502, 8.803, 21.327], [8.129, 6.139, 20.599], [9.6, 4.164, 15.819], [7.973, 5.596, 12.875], [5.753, 4.559, 18.883], [8.577, 1.655, 17.296], [2.314, 7.829, 18.851], [0.347, 6.108, 20.474], [5.948, 8.874, 16.705], [5.883, 3.863, 15.616], [4.065, 0.726, 21.532], [9.673, 8.95, 22.988], [0.648, 0.75, 16.85], [5.408, 6.078, 13.936], [8.192, 8.685, 20.792]]}, "structure_after_r2SCAN": {"cell_angstrom": [10.5, 10.5, 32.0], "elements": "O Si O O O Si Si Si Si O O Si O O Si O O Si O O O Si O O O O O Si Si Si O O O O O Si O Si O Si O O O Si Si O O O Si Si O O Si O Si O O O O O O Si O O Si O O O O O O Si Hf O O Hf O Hf O Hf O O Hf O Hf O O O O O Hf Hf Hf O O Hf O O O Hf O Hf O Hf O O O O Hf Hf Hf Hf O Hf O O O Hf O O O O O Hf O Hf O O O O Hf O O O O Hf O O O O O Hf O O O O Tc O O O Tc O O O Tc O Tc O O Ge Ge Tc O O O O O O Tc O O O O O O O O", "tags": "000101101000011110101101111000110100010111000001100111101000011001010111222211211122221111112221221122221111221112222112212122111112211121222211111111111111111111111111111111111", "positions_angstrom": [[9.705, 2.914, 5.456], [5.353, 4.503, 6.867], [2.316, 9.972, 5.981], [6.339, 3.548, 10.653], [0.91, 6.389, 7.797], [9.295, 5.832, 11.974], [5.139, 0.083, 11.888], [0.956, 6.766, 6.198], [1.398, 6.99, 11.814], [6.154, 0.969, 8.063], [7.594, 1.298, 5.895], [10.492, 2.656, 8.607], [0.578, 3.699, 7.511], [7.649, 8.366, 10.832], [4.984, 2.74, 10.985], [1.42, 7.19, 10.197], [2.212, 10.039, 10.36], [9.18, 1.547, 6.233], [5.297, 10.152, 10.311], [6.654, 5.392, 6.488], [1.542, 3.054, 11.502], [2.273, 9.774, 11.975], [1.204, 1.643, 8.985], [1.004, 0.015, 12.643], [7.698, 8.008, 13.655], [5.386, 1.664, 12.1], [10.033, 4.449, 12.242], [7.882, 5.614, 7.493], [3.874, 9.891, 6.518], [2.011, 6.292, 8.983], [10.376, 6.972, 12.414], [6.343, 6.234, 10.12], [5.508, 2.968, 6.35], [2.154, 5.603, 12.141], [10.183, 0.298, 5.884], [0.75, 9.684, 6.447], [4.953, 0.424, 5.815], [7.728, 7.073, 9.838], [9.308, 1.839, 7.832], [2.479, 4.336, 11.19], [10.179, 10.487, 10.351], [3.98, 3.881, 11.49], [0.666, 5.363, 5.375], [6.073, 1.426, 6.497], [3.725, 6.947, 6.68], [9.153, 5.271, 6.649], [5.13, 4.514, 8.488], [2.263, 4.824, 9.643], [10.424, 3.123, 11.474], [10.303, 4.247, 6.19], [4.221, 5.457, 6.223], [9.919, 3.301, 9.948], [1.008, 0.076, 9.407], [8.902, 9.934, 12.562], [6.328, 4.706, 9.56], [3.804, 10.355, 8.082], [9.735, 1.862, 12.172], [2.442, 7.147, 5.744], [4.506, 8.368, 6.443], [0.769, 9.697, 8.08], [0.193, 8.203, 5.981], [7.631, 8.991, 12.357], [6.261, 9.765, 12.662], [7.91, 7.113, 8.144], [4.909, 0.551, 9.032], [2.202, 8.226, 12.419], [7.689, 4.542, 8.715], [4.364, 1.946, 9.703], [3.37, 6.848, 8.276], [3.69, 10.285, 12.499], [8.961, 6.187, 10.43], [10.074, 0.306, 11.945], [0.335, 5.604, 26.698], [0.326, 1.602, 25.129], [0.334, 4.127, 25.314], [3.833, 0.35, 26.71], [-0.506, 7.652, 21.25], [0.225, 6.664, 22.931], [2.084, 4.453, 27.13], [0.315, 1.483, 23.034], [2.439, 2.89, 19.76], [4.385, 5.726, 16.663], [5.582, 3.013, 25.604], [5.584, -0.798, 27.136], [0.331, 0.347, 26.709], [7.33, 9.38, 25.315], [7.227, -0.142, 21.628], [2.13, 2.327, 23.432], [1.65, 5.208, 23.073], [0.286, 2.871, 21.563], [8.75, 6.617, 20.05], [3.971, 1.592, 22.976], [7.333, 5.603, 26.7], [3.829, 6.85, 25.122], [0.333, 9.382, 25.308], [8.988, 3.891, 21.768], [2.081, 1.644, 27.084], [7.328, 1.603, 25.124], [1.922, 8.002, 23.354], [9.015, 9.381, 21.85], [5.585, 6.893, 27.077], [7.332, 0.351, 26.708], [3.834, 9.378, 25.321], [2.083, 3.011, 25.608], [9.081, 2.775, 23.493], [0.785, -0.346, 22.21], [3.159, 4.353, 14.596], [5.542, 0.321, 23.368], [5.582, 8.265, 25.605], [9.082, 8.268, 25.594], [3.509, 6.28, 22.812], [5.454, 9.34, 21.972], [9.074, 0.345, 23.228], [3.833, 5.598, 26.705], [2.076, 6.896, 27.075], [9.075, 1.647, 27.086], [7.328, 6.853, 25.115], [1.662, 4.412, 20.972], [8.609, 5.228, 18.262], [9.084, 4.458, 27.128], [3.832, 4.127, 25.314], [5.531, 5.598, 22.878], [9.083, 6.898, 27.065], [5.617, 3.965, 21.506], [3.829, 1.599, 25.125], [2.081, 8.264, 25.6], [-1.356, 2.383, 19.185], [-0.046, 7.26, 18.717], [9.053, 5.462, 23.121], [4.533, 2.267, 21.233], [7.271, 6.637, 22.996], [9.084, -0.797, 27.126], [5.583, 4.451, 27.128], [1.833, 8.781, 20.171], [9.455, -0.351, 19.976], [7.286, 1.367, 23.028], [2.078, -0.799, 27.129], [5.89, 8.133, 23.484], [7.332, 4.13, 25.312], [0.335, 6.852, 25.111], [5.58, 1.644, 27.079], [9.081, 3.015, 25.609], [5.591, 2.903, 23.452], [1.815, 6.553, 21.17], [7.647, 7.721, 18.616], [7.353, 2.728, 21.518], [8.933, 5.069, 16.578], [7.653, 5.998, 15.639], [4.458, 1.1, 18.787], [2.615, 7.654, 18.005], [9.02, 0.76, 18.642], [3.664, 3.155, 17.361], [-0.069, 5.694, 16.197], [3.65, 4.725, 21.517], [4.615, 4.892, 15.228], [5.462, 9.298, 19.802], [4.01, 2.695, 18.938], [1.905, 5.408, 19.12], [5.13, 6.67, 19.141], [7.102, 6.446, 14.014], [2.252, 9.076, 21.88], [5.9, 8.075, 18.644], [3.892, 7.922, 21.747], [7.48, 5.279, 21.072], [8.925, 3.457, 16.153], [7.917, 5.565, 12.783], [5.344, 3.79, 19.395], [7.453, 0.452, 18.132], [1.613, 7.17, 19.244], [-0.362, 5.147, 20.632], [5.409, 8.478, 17.097], [5.722, 3.638, 15.421], [3.496, -0.181, 22.054], [9.063, 8.054, 23.51], [-0.422, 0.498, 17.342], [5.396, 6.108, 14.011], [7.482, 7.838, 21.344]]}, "run_times": ["melt and quench of 2 cells with the learned potential PET-MAD, 64 runs (177 atoms): 2,318 to 9,558 s each on 4 vCPUs (AMD EPYC, Intel Xeon).", "r²SCAN relaxation, 124 runs (177 atoms): 171 to 2,116 s each on 16 vCPUs (AMD EPYC, Intel Xeon).", "HSE06 single point, 3 runs (177 atoms): 938 to 993 s each on 16 vCPUs (AMD EPYC)."]}